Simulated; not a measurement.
{"material": "amorphous SiO₂/largely crystalline HfO₂ with an oxide layer of Sm, at 10.9×10¹⁴ cations/cm²", "family": "thinner and thicker dipole layers between amorphous silica and largely crystalline hafnia", "design": {"dopant": "Sm", "codopant": null, "share": 50, "cations": 12}, "added_cations_1e14_per_cm2": {"Sm": 10.88}, "method": "Learned potentials made this structure. NEP89 quenched the two films, and PET-MAD relaxed them, and then, with every mass set to 25 u, melted the middle of the stack at 5000 K, held it at 3200 K for 4.5 ps, cooled it to 1400 K in 9 ps and then to 100 K, and relaxed it. r²SCAN in our DFT code at 500 eV (PAW, Γ point, dipole correction) then relaxed it for up to 12 steps, towards 0.12 eV/Å. Atoms tagged 0 stayed where the potentials put them, and those tagged 2 moved as one body. The undoped stacks' and crystalline oxides' values were calculated beforehand in our DFT code, with the same PAW files. A threshold shift is the vacuum step of a blank, which is the same stack with a layer of HfO₂, less this stack's. The learned potential is poor for open 4f shells, so it melted Y in place of Sm, and only the DFT relaxation tells the two apart. There Sm is trivalent, with its 4f electrons held in the core, so their levels are left out of the gap. The blank's layer has as many cations as this one. What HSE06 adds to the blank is taken from a blank with eight. No cell was tested for whether bonds still join the silica to the hafnia.", "check_against_measurements": "At this dose the method failed its check. With La, Al and Y, mean shifts from the blank were 0.37 V off, where predicting no shift gives 0.29, though the three came out in the measured order. From the stack with no layer, which wasn't the check's zero, they were 0.20 V off. The measured values were interpolated or scaled from other doses, and the other elements and quantities are unchecked at this one. No measured shift was compared for Sm.", "limits": "There is no silicon channel, gate metal or fixed charge, and the layer was put at the interface by hand. The potentials have no explicit long-range electrostatics. PET-MAD's energies favour large dipoles more than r²SCAN's do, so it probably exaggerates differences between layers. The slab's free faces can set its gap. The melt's height is fixed by an assumed volume for each oxide, which the added thickness mostly repeats.", "note": "This is one small glass. Its step scatters from glass to glass by 0.6 to 1.2 V, depending on the layer, so only the mean of many is a prediction. A state's shares are as our DFT code divides it among the atoms, and another division would give other shares.", "caution": "Some of these results are doubtful; see the notes after them.", "zero_of_the_shifts": "The blank only adds HfO₂ to HfO₂, which should shift nothing, yet its vacuum step lies 0.41 ± 0.05 V from that of the stack with no layer, for an unknown cause. So the zero of these shifts is unsure by about that much, and those from the blank were mostly more negative than the measured ones.", "threshold_shift_of_all_cells_V": {"mean": -0.687, "standard_error": 0.083, "cells": 125, "mean_from_the_stack_with_no_layer": -0.275}, "r2SCAN": {"vacuum_step_hafnia_less_silica_eV": -0.434, "slab_gap_eV": 3.943, "highest_filled_state_shares": {"Si": 0.01, "O": 0.92, "Hf": 0.01, "Sm": 0.06}, "lowest_empty_state_shares": {"Si": 0.29, "O": 0.58, "Hf": 0.0, "Sm": 0.12}, "threshold_shift_V": -0.994, "largest_force_left_eV_per_angstrom": 0.166, "dopants": {"Sm": {"effective_coordination_number": 5.79, "oxygen_bond_angstrom": 2.355, "share_of_its_oxygens_on_Si": 0.43, "share_of_its_oxygens_on_Hf": 0.59}}, "Si_O_Si_bridges": 40, "oxygens_on_one_Si": 16, "O_O_bonds": 0}, "structure_from_the_learned_potentials": {"cell_angstrom": [10.5, 10.5, 31.0], "elements": "Si Si O O O Si O Si Si O O Si O O Si O O O O O O Si O O Si Si Si Si O O O Si O O O O Si O Si O O O O O Si O O O Si O O Si O Si O O Si O O O Si O Si O O O O O Si O Si O O O O Hf O Hf O Hf O O Hf O Hf Hf O O Hf O O O Hf O Hf O Hf O O O Hf O Hf O Hf Hf O Hf O O O O O O O O O O O O Hf O O O O Hf Hf O O Hf O O O Hf Hf Hf O Hf O O Hf O O O O O O Sm O O Sm O O O Sm O Sm O Sm Sm O O Sm O O Sm Sm Sm O Sm O O Sm O", "tags": "011011000100011110110110101111011001110111111100100100111010000011000100212111112222122221121212211111221112212111212121221212121222212221112211111111111111111111111111111111", "positions_angstrom": [[5.265, 9.789, 6.432], [7.556, 5.795, 9.511], [2.441, 8.056, 12.144], [4.364, 3.748, 6.837], [8.77, 5.522, 10.572], [2.478, 6.884, 11.045], [2.082, 4.79, 7.488], [4.171, 7.804, 8.446], [0.012, 1.104, 7.159], [3.534, 0.5, 12.895], [4.382, 6.175, 8.165], [0.307, 8.926, 6.168], [2.952, 1.602, 7.642], [6.722, 1.184, 12.573], [9.122, 9.035, 11.442], [8.191, 3.402, 13.318], [7.169, 6.021, 12.964], [5.263, 8.869, 7.81], [10.44, 4.028, 11.781], [7.857, 8.276, 12.17], [6.665, 4.502, 8.958], [6.646, 7.177, 11.999], [1.797, 2.937, 9.366], [0.81, 10.486, 6.271], [9.924, 1.557, 15.18], [8.231, 9.89, 6.405], [8.694, 8.524, 16.966], [7.193, 0.763, 11.056], [5.372, 7.943, 12.65], [1.081, 0.839, 12.4], [0.596, 0.721, 8.658], [7.49, 1.95, 13.753], [0.006, 2.859, 14.329], [3.448, 6.298, 5.797], [4.139, 8.991, 5.506], [8.659, 0.06, 11.141], [2.483, 1.372, 11.926], [7.364, 2.216, 10.304], [2.056, 1.378, 8.976], [10.177, 8.785, 12.654], [9.379, 8.32, 9.993], [7.335, 4.134, 16.621], [6.533, 6.754, 10.403], [4.468, 4.559, 13.424], [10.337, 5.061, 10.507], [2.926, 2.938, 12.002], [1.498, 8.148, 5.377], [10.365, 4.466, 8.964], [9.802, 3.94, 13.318], [6.758, 9.815, 5.746], [2.825, 8.132, 7.587], [6.18, 3.212, 9.822], [8.307, 6.558, 8.257], [2.994, 7.885, 5.98], [3.585, 7.826, 9.99], [2.79, 0.769, 10.332], [4.001, 4.173, 11.941], [8.932, 0.849, 6.796], [9.934, 5.406, 13.931], [9.318, 9.075, 5.479], [3.603, 5.219, 7.057], [0.397, 2.699, 7.049], [4.455, 2.186, 7.444], [5.073, 0.924, 6.607], [5.284, 3.729, 11.062], [1.008, 6.265, 10.592], [5.297, 2.321, 8.843], [10.45, 8.149, 7.586], [1.056, 3.74, 8.158], [6.03, 10.308, 10.53], [9.045, 8.014, 8.416], [8.076, 9.159, 7.838], [2.103, 5.725, 25.563], [8.792, 7.254, 21.074], [9.098, 5.725, 25.56], [0.467, 0.514, 21.579], [2.104, 5.617, 17.055], [3.726, 5.91, 21.387], [4.076, 9.78, 15.501], [7.33, 5.871, 21.535], [9.091, 2.915, 25.619], [2.097, 0.474, 25.569], [0.349, 1.766, 25.197], [0.353, 0.513, 23.614], [0.124, 6.198, 21.39], [9.105, 9.604, 24.1], [9.103, 0.476, 25.571], [0.348, 3.239, 23.811], [3.85, 7.014, 25.196], [3.722, 7.316, 19.85], [5.338, 8.434, 17.665], [5.6, 8.164, 25.623], [9.22, 8.855, 19.8], [5.596, 0.474, 25.556], [4.061, 10.061, 17.533], [7.358, 0.507, 23.613], [2.101, 4.352, 24.092], [2.2, 8.961, 17.879], [5.597, 0.917, 17.046], [1.992, 4.544, 21.967], [7.022, 2.329, 17.391], [2.152, 1.768, 21.394], [9.096, 4.35, 24.094], [7.336, 5.761, 23.614], [2.158, 8.535, 20.123], [3.879, 0.642, 21.515], [3.782, 4.467, 19.927], [5.593, 4.354, 24.096], [2.103, 2.916, 25.62], [9.253, 9.884, 21.819], [2.1, 8.167, 25.622], [6.873, 5.215, 19.673], [2.182, 9.721, 21.905], [9.079, 4.798, 22.02], [7.355, 8.485, 23.811], [5.661, 4.506, 21.937], [5.596, 5.722, 25.574], [0.536, 10.146, 19.784], [3.838, 0.505, 23.608], [5.642, 7.019, 21.54], [5.601, 9.596, 24.092], [5.593, 2.915, 25.62], [1.987, 7.087, 21.617], [3.851, 8.481, 23.803], [7.352, 6.57, 15.553], [3.845, 1.765, 25.19], [1.287, 7.395, 16.962], [3.847, 3.229, 23.795], [8.086, 7.646, 18.236], [7.35, 7.014, 25.198], [0.353, 8.485, 23.801], [0.355, 5.762, 23.609], [7.343, 3.235, 23.801], [0.928, 3.321, 20.628], [0.353, 7.018, 25.192], [2.102, 9.602, 24.094], [3.854, 5.758, 23.612], [5.649, 3.586, 20.011], [0.274, 5.007, 19.904], [5.515, 9.9, 21.935], [7.346, 1.768, 25.192], [9.105, 8.164, 25.623], [7.274, 2.32, 19.356], [7.765, 9.056, 15.762], [4.898, 6.102, 15.788], [9.529, 9.632, 17.829], [0.438, 7.597, 19.591], [3.019, 5.49, 14.986], [2.887, 1.204, 17.176], [8.669, 1.002, 14.289], [2.989, 3.608, 17.81], [5.262, 3.441, 18.017], [0.594, 0.426, 15.363], [9.894, 7.621, 16.241], [7.435, 0.922, 21.27], [1.925, 7.621, 15.143], [0.707, 0.735, 17.73], [7.447, 9.821, 19.871], [6.62, 5.932, 17.571], [6.431, 4.758, 14.598], [9.888, 2.096, 21.112], [1.293, 2.619, 18.815], [1.464, 9.545, 13.689], [9.333, 1.856, 16.683], [5.328, 1.914, 21.111], [4.348, 9.456, 11.49], [5.609, 8.593, 20.065], [4.202, 1.549, 15.201], [3.324, 5.535, 11.342], [8.886, 7.231, 14.171], [3.837, 10.068, 19.733], [6.331, 2.362, 14.818], [5.694, 8.223, 15.463], [3.299, 3.449, 15.655]]}, "structure_after_r2SCAN": {"cell_angstrom": [10.5, 10.5, 31.0], "elements": "Si Si O O O Si O Si Si O O Si O O Si O O O O O O Si O O Si Si Si Si O O O Si O O O O Si O Si O O O O O Si O O O Si O O Si O Si O O Si O O O Si O Si O O O O O Si O Si O O O O Hf O Hf O Hf O O Hf O Hf Hf O O Hf O O O Hf O Hf O Hf O O O Hf O Hf O Hf Hf O Hf O O O O O O O O O O O O Hf O O O O Hf Hf O O Hf O O O Hf Hf Hf O Hf O O Hf O O O O O O Sm O O Sm O O O Sm O Sm O Sm Sm O O Sm O O Sm Sm Sm O Sm O O Sm O", "tags": "011011000100011110110110101111011001110111111100100100111010000011000100212111112222122221121212211111221112212111212121221212121222212221112211111111111111111111111111111111", "positions_angstrom": [[5.265, 9.789, 6.432], [7.578, 5.787, 9.5], [2.623, 7.651, 12.326], [4.364, 3.748, 6.837], [8.789, 5.494, 10.549], [2.561, 6.756, 11.004], [2.082, 4.79, 7.488], [4.171, 7.804, 8.446], [0.012, 1.104, 7.159], [3.65, 0.53, 12.732], [4.382, 6.175, 8.165], [0.307, 8.926, 6.168], [2.952, 1.602, 7.642], [6.71, 1.085, 12.248], [9.259, 9.084, 11.372], [8.177, 3.332, 13.038], [7.44, 6.095, 12.794], [5.263, 8.869, 7.81], [10.48, 3.933, 11.69], [7.918, 8.471, 12.088], [6.665, 4.502, 8.958], [6.833, 7.268, 11.924], [1.802, 2.933, 9.358], [0.81, 10.486, 6.271], [9.723, 1.406, 14.998], [8.231, 9.89, 6.405], [8.576, 8.324, 16.975], [7.379, 0.727, 10.783], [5.524, 7.966, 12.594], [1.155, 0.866, 12.371], [0.596, 0.721, 8.658], [7.397, 1.92, 13.451], [-0.125, 2.697, 14.215], [3.448, 6.298, 5.797], [4.139, 8.991, 5.506], [8.867, 0.117, 10.974], [2.534, 1.357, 11.831], [7.515, 2.208, 10.09], [2.056, 1.378, 8.976], [10.337, 8.766, 12.512], [9.437, 8.284, 9.96], [7.248, 4.098, 16.286], [6.595, 6.82, 10.347], [4.31, 4.719, 13.203], [10.354, 5.039, 10.498], [2.982, 2.913, 11.856], [1.498, 8.148, 5.377], [10.365, 4.466, 8.964], [9.792, 3.821, 13.195], [6.758, 9.815, 5.746], [2.825, 8.132, 7.587], [6.258, 3.178, 9.783], [8.307, 6.558, 8.257], [2.994, 7.885, 5.98], [3.572, 7.859, 9.984], [2.83, 0.724, 10.26], [4.029, 4.154, 11.745], [8.932, 0.849, 6.796], [10.035, 5.248, 13.859], [9.318, 9.075, 5.479], [3.603, 5.219, 7.057], [0.397, 2.699, 7.049], [4.455, 2.186, 7.444], [5.073, 0.924, 6.607], [5.438, 3.617, 11.112], [1.033, 6.22, 10.615], [5.297, 2.321, 8.843], [10.45, 8.149, 7.586], [1.056, 3.74, 8.158], [6.29, 10.241, 10.161], [9.045, 8.014, 8.416], [8.076, 9.159, 7.838], [2.243, 5.755, 25.305], [8.976, 7.224, 20.906], [9.239, 5.755, 25.302], [0.594, 0.528, 21.354], [2.035, 5.815, 16.954], [3.908, 6.011, 21.14], [3.715, 9.769, 15.2], [7.484, 5.83, 21.253], [9.232, 2.946, 25.361], [2.238, 0.504, 25.311], [0.49, 1.796, 24.939], [0.494, 0.543, 23.356], [0.354, 6.205, 21.148], [9.245, 9.634, 23.842], [9.244, 0.506, 25.313], [0.489, 3.269, 23.553], [3.991, 7.045, 24.938], [3.86, 7.384, 19.585], [5.262, 8.564, 17.332], [5.74, 8.195, 25.365], [9.33, 8.859, 19.738], [5.736, 0.504, 25.298], [3.93, 10.089, 17.231], [7.499, 0.538, 23.355], [2.242, 4.382, 23.834], [2.158, 9.014, 17.676], [5.51, 0.918, 16.661], [2.052, 4.607, 21.713], [6.973, 2.302, 17.063], [2.196, 1.832, 21.15], [9.236, 4.38, 23.836], [7.477, 5.791, 23.355], [2.312, 8.592, 19.878], [3.983, 0.673, 21.26], [3.921, 4.628, 19.688], [5.734, 4.385, 23.838], [2.243, 2.947, 25.362], [9.399, 9.846, 21.64], [2.241, 8.197, 25.363], [7.042, 5.124, 19.422], [2.314, 9.773, 21.658], [9.305, 4.731, 21.718], [7.495, 8.515, 23.553], [5.818, 4.514, 21.684], [5.736, 5.753, 25.316], [0.596, 10.1, 19.612], [3.979, 0.536, 23.35], [5.844, 7.027, 21.194], [5.742, 9.626, 23.834], [5.733, 2.945, 25.362], [2.161, 7.166, 21.39], [3.992, 8.511, 23.545], [7.252, 6.624, 15.372], [3.986, 1.796, 24.931], [0.97, 7.418, 17.092], [3.988, 3.259, 23.537], [7.75, 7.737, 18.27], [7.49, 7.044, 24.939], [0.494, 8.515, 23.543], [0.495, 5.792, 23.35], [7.483, 3.265, 23.543], [0.841, 3.348, 20.515], [0.494, 7.049, 24.933], [2.242, 9.633, 23.836], [3.995, 5.788, 23.354], [5.706, 3.617, 19.726], [0.522, 5.05, 19.614], [5.618, 9.961, 21.65], [7.486, 1.798, 24.934], [9.246, 8.195, 25.365], [7.256, 2.344, 19.008], [7.912, 9.026, 15.697], [4.753, 6.262, 15.49], [9.716, 9.276, 17.67], [0.585, 7.576, 19.349], [2.753, 5.724, 14.738], [2.809, 1.297, 16.949], [8.486, 0.907, 14.062], [2.841, 3.76, 17.67], [5.219, 3.506, 17.739], [0.405, 0.323, 15.227], [9.557, 7.074, 16.517], [7.589, 1.101, 21.06], [1.2, 7.683, 15.089], [0.648, 0.72, 17.56], [7.709, 10.008, 19.597], [6.371, 5.875, 17.328], [6.362, 4.831, 14.276], [9.85, 2.027, 20.939], [1.175, 2.602, 18.711], [1.663, 9.504, 13.741], [9.071, 1.727, 16.474], [5.36, 1.988, 20.845], [4.605, 9.548, 11.327], [5.834, 8.675, 19.657], [4.03, 1.719, 14.952], [3.421, 5.381, 10.864], [9.199, 7.234, 14.203], [3.877, 10.147, 19.442], [6.209, 2.388, 14.432], [5.746, 8.358, 15.128], [3.047, 3.633, 15.44]]}, "notes_on_the_results": {"known_limit": "Where our DFT code holds a lanthanide's 4f shell in the core, it uses pslibrary's PAW files with an added f projector. That projector was set by agreement with VASP, so a repeat in VASP isn't wholly independent. "}, "run_times": ["melt and quench of 2 cells with the learned potential PET-MAD, 64 runs (174 atoms): 2,109 to 6,602 s each on 4 vCPUs (AMD EPYC, Intel Xeon).", "r²SCAN relaxation in our DFT code, 126 runs (174 atoms): 210 to 1,578 s each on 16 vCPUs (AMD EPYC, Intel Xeon).", "HSE06 single point in our DFT code, 4 runs (174 atoms): 785 to 1,140 s each on 16 vCPUs (AMD EPYC, Intel Xeon)."]}